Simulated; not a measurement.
{"formula": "HfZrIr2Sb2", "space_group": "Pm", "property": "Mössbauer parameters", "of": {"nucleus": "193Ir"}, "method": {"name": "r²SCAN", "program": "dft", "known_error": "These runs use's own PAW data, which differ from the ground state's."}, "notes": ["Spin–orbit coupling is left out, which can move the gradients at and beside Hf, Ir and Sb. In our tests it moved some heavy elements' by next to nothing, and Bi's in Bi₂Se₃ by over half.", "Where the asymmetry is near 1, the signs and Vzz's axis say little.", "The remaining notes are on the crystal's structure and ground state.", "The gap in r²SCAN is typically 20 to 30% too narrow, by our tests.", "With spin–orbit coupling a gap in r²SCAN is usually too narrow, so it needn't be nearer the real one than the gap without."], "caution": "The crystal's structure or ground state is in some doubt; see the notes after the results.", "structure": {"cell": {"a": 8.931, "b": 4.465, "c": 13.396, "beta": 109.47}, "sites": [["Hf", "1a", 0, 0, 0], ["Hf", "1a", 0.2498, 0, 0.5004], ["Hf", "1a", 0.4998, 0, 0], ["Hf", "1b", 0.1252, 0.5, 0.7504], ["Zr", "1a", 0.7504, 0, 0.5006], ["Zr", "1b", 0.3748, 0.5, 0.2501], ["Zr", "1b", 0.6252, 0.5, 0.7506], ["Zr", "1b", 0.8751, 0.5, 0.2501], ["Ir", "1a", 0.1876, 0, 0.8752], ["Ir", "1a", 0.4365, 0, 0.3758], ["Ir", "1a", 0.688, 0, 0.8764], ["Ir", "1a", 0.939, 0, 0.3758], ["Ir", "1b", 0.062, 0.5, 0.1239], ["Ir", "1b", 0.3111, 0.5, 0.625], ["Ir", "1b", 0.5617, 0.5, 0.124], ["Ir", "1b", 0.8143, 0.5, 0.6262], ["Sb", "1a", 0.1249, 0, 0.2499], ["Sb", "1a", 0.3745, 0, 0.7503], ["Sb", "1a", 0.6247, 0, 0.2499], ["Sb", "1a", 0.876, 0, 0.7509], ["Sb", "1b", 0.0008, 0.5, 0.5006], ["Sb", "1b", 0.2498, 0.5, 0.9996], ["Sb", "1b", 0.4996, 0.5, 0.5007], ["Sb", "1b", 0.75, 0.5, 0.0002]], "relaxed_in": "r²SCAN", "starting_structure": "a calculated one from the Open Quantum Materials Database"}, "values": {"sites": {"Ir1": {"isomer_shift_mm_per_s": 0.38, "quadrupole_splitting_mm_per_s": 0.03, "Vzz_1e21_V_per_m2": 0.199, "asymmetry": 0.31, "Vzz_axis": "towards a neighbouring Hf"}, "Ir2": {"isomer_shift_mm_per_s": 0.35, "quadrupole_splitting_mm_per_s": 0.05, "Vzz_1e21_V_per_m2": 0.28, "asymmetry": 0.72, "Vzz_axis": "at 88° to its shortest bond (to Hf)"}, "Ir3": {"isomer_shift_mm_per_s": 0.38, "quadrupole_splitting_mm_per_s": -0.05, "Vzz_1e21_V_per_m2": -0.27, "asymmetry": 0.79, "Vzz_axis": "at 23° to its shortest bond (to Hf)"}, "Ir4": {"isomer_shift_mm_per_s": 0.36, "quadrupole_splitting_mm_per_s": 0.05, "Vzz_1e21_V_per_m2": 0.35, "asymmetry": 0.2, "Vzz_axis": "at 87° to its shortest bond (to Hf)"}, "Ir5": {"isomer_shift_mm_per_s": 0.37, "quadrupole_splitting_mm_per_s": 0.05, "Vzz_1e21_V_per_m2": 0.29, "asymmetry": 0.93, "Vzz_axis": "along its bonds to Sb and Zr"}, "Ir6": {"isomer_shift_mm_per_s": 0.37, "quadrupole_splitting_mm_per_s": 0.06, "Vzz_1e21_V_per_m2": 0.33, "asymmetry": 0.92, "Vzz_axis": "at 14° to its shortest bond (to Sb)"}, "Ir7": {"isomer_shift_mm_per_s": 0.36, "quadrupole_splitting_mm_per_s": 0.04, "Vzz_1e21_V_per_m2": 0.27, "asymmetry": 0.23, "Vzz_axis": "at 18° to its shortest bond (to Sb)"}, "Ir8": {"isomer_shift_mm_per_s": 0.37, "quadrupole_splitting_mm_per_s": -0.06, "Vzz_1e21_V_per_m2": -0.37, "asymmetry": 0.43, "Vzz_axis": "along its bonds to Hf and Sb"}}, "mean_isomer_shift_mm_per_s": 0.37}, "ground_state": {"method": "r²SCAN", "program": "dft", "energy_above_hull_meV_per_atom": 0, "magnetic_order": "none"}, "notes_on_the_results": {"notes": ["The parameters are for atoms at rest. Velocities are for the γ ray of 73 keV. The splitting has the sign of eQVzz, for the ground level's tabulated quadrupole moment Q of +751 mb (Stone, IAEA, INDC(NDS)-0833, 2021). A site's number counts its element's sites in the structure's order.", "By Löwdin's projections in the DFT code, Ir4's d orbitals hold 8.15 electrons, and dxy + dx²−y² − (dxz + dyz)/2 − dz² is 0.00, with z along the axis of Vzz; Ir6's d orbitals hold 8.15 electrons, and dxy + dx²−y² − (dxz + dyz)/2 − dz² is 0.00, with z along the axis of Vzz; Ir8's d orbitals hold 8.15 electrons, and dxy + dx²−y² − (dxz + dyz)/2 − dz² is 0.00, with z along the axis of Vzz. These counts move charge from anions to cations, so they compare only between sites with like neighbours, and to about 0.03 electron. A positive imbalance makes Vzz more positive, but uneven p orbitals, which aren't counted, often outweigh it.", "The isomer shift is against Ir metal, from the density at the nucleus by a straight line that is fitted to the measured shifts of 7 sites. So few sites make the known error itself unsure, and five of them are complex ions, which we calculated in salts of our own choice.", "The remaining notes are on the crystal's structure and ground state.", "The ground state's band edges weren't searched for again with spin–orbit coupling, so its gap with that may be too wide."]}, "run_times": {"this_property": ["r²SCAN single point with electric field gradients (24 atoms, 72 k-points): 2.1 min on 4 vCPUs (Intel Xeon).", "r²SCAN single point (24 atoms, 72 k-points): 65 s on 16 vCPUs (AMD EPYC).", "Together these used 26 vCPU-minutes."]}}